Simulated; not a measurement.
{"property": "XPS core-level shifts at a defect", "host": "hexagonal La₂O₃", "formula": "La2O3", "space_group": "P-3m1", "defect": "an interstitial H next to an interstitial H", "symbol": "H_i–H_i(+2)", "charge": 2, "series": ["Core-level shifts of the host's atoms around an interstitial guest next to an interstitial H in hexagonal La₂O₃"], "method": "Every value is calculated by DFT, and not measured, in the plane-wave PAW program VASP 6.6.1. The cell has 120 sites, on a lattice from r²SCAN in our DFT code, with one mean-value k-point, a cutoff of 410 eV and the PAW files H, La and O. The start is the lowest state of this charge in an earlier search of many sites, shapes and spins, in r²SCAN and HSE06. Its relaxation is in the meta-GGA r²SCAN, as a closed shell. That state's bonds, charges and core levels are used to choose at most three atoms, within 5.5 Å of the defect. On that structure, r²SCAN, the screened hybrid HSE06 and the GGA PBEsol give each one's binding energy as the difference of two total energies (ΔSCF), without and with a whole core hole. Its electron leaves the cell, the valence electrons relax, and the atoms and the other core electrons are held. The hole has no spin, and there is no spin–orbit coupling. Such an energy holds a constant of the PAW file, so only its shift is given, from a reference in the same supercell. Our own code aligns each cell with the perfect one by its far atoms' core levels, and takes out the potential of a charged defect's images, as Kumagai and Oba's point charges (Phys. Rev. B 89, 195205) in the crystal's calculated static permittivity. Bader charges are from critic2, with the smooth valence density summed in the whole density's basins, so they can differ from all-electron ones. The warm-ups start from neutral atoms' density, which in a charged cell draws a harmless warning from VASP's mixer (BRMIX).", "definitions": "A positive shift is to a higher binding energy. It's that between two peaks of one sample, with one Fermi level, in the limit of few defects. A defect that moves the Fermi level also moves all the peaks together, which isn't counted. A charged defect's own potential is counted, with no screening by free carriers or by a nearby defect of the other sign. The initial-state part is from the Kohn–Sham core level in the ground state, and the screening part is the rest, which is negative where the electrons screen the hole better than at the reference. The final state is the one that an SCF with a closed shell reached, and there are no satellites, widths or intensities. Few atoms lie beside a dilute defect, so a shift doesn't show that its peak could be seen. A small v is a vacancy.", "lab_check": "This method missed its lab check, whose mark was a mean miss of 25%. On 36 shifts of a host's atom with one or two known bonds changed, r²SCAN's mean miss was 0.63 eV, or 56% of the measured shifts' mean size (59% in HSE06 and 52% in PBEsol). Of the 34 that were measured at 0.3 eV or more, it gave 33 the right sign and 1 almost no shift, but it gave the smaller shift of Si–H in silicon the wrong sign. All are lines of O, C, Si, Ge or As, so no metal's line was checked, and none was measured at a lone defect in a bulk crystal. They are of the same bond at a surface, at an interface or in a film, where its strain, screening and charge differ. Our shift was too large in 13 of the 14 where our defect was charged (mostly O–H), and too small in 15 of the 22 where it was neutral. On 6 shifts between two forms of a guest, mostly in heavily doped or implanted samples, r²SCAN's mean miss was 2.55 eV (89%), with every sign right. Most of that miss is from two shifts in SiO₂ between forms of opposite charge, which it made about 2.5 times too large.", "known_error": "In our tests in r²SCAN, a cell about twice as large moved 35 shifts at 16 charged defects by a mean 0.02 eV (1.5% of their mean size) and at most 0.08, and 12 shifts at 6 neutral ones by a mean 0.04 eV (6%) and at most 0.15, at a deep defect in silicon. A cutoff of 600 eV with harder PAW files for the light elements moved 20 shifts by a mean 0.01 eV (0.7%). Like atoms' core levels in the perfect cells differ by up to 0.04 eV, and mostly by under 0.01, so a shift of under 0.1 eV means little. Searching 61 defects again, with three times the random moves, found a lower state at 7 of their 183 stable charges (4%).", "notes": ["H has no core level."], "lines": [{"line": "O 1s", "atom": "O4", "which": "an O that is bonded to H, and is on or near a site of its own, 1.0 Å from the nearest part of the defect", "neighbours_in_r²SCAN": "1 H at 0.99 Å, 6 La at 2.64 to 3.05 Å and 1 O at 2.68 Å", "Bader_charge_in_r²SCAN_e": -1.42, "against": "the line of O on the same kind of site in the perfect crystal", "shift_eV": {"r²SCAN": 2.6, "HSE06": 2.64, "PBEsol": 2.36}, "shift_from_the_mean_line_of_all_its_sites_eV": {"r²SCAN": 2.34, "HSE06": 2.38, "PBEsol": 2.11}, "agreement_between_methods": "The three methods agree on the sign. They span 0.28 eV, or 11% of their mean size.", "parts_in_r²SCAN_eV": {"initial_state": 1.67, "screening": 0.93}, "alignment_and_images_included_in_r²SCAN_eV": 0.26, "reference_sites_in_r²SCAN": [{"is_this_atom's": true, "share": 0.33, "neighbours": "6 La at 2.73 Å", "Bader_charge_e": -1.44, "shift_from_the_mean_eV": -0.26}, {"share": 0.67, "neighbours": "4 La at 2.37 to 2.45 Å", "Bader_charge_e": -1.36, "shift_from_the_mean_eV": 0.13}]}], "structure_in_r²SCAN": {"shape": "One O lies between the sites, with 2 H at 1.68 to 1.69 Å, 4 La at 2.40 to 2.68 Å and 3 O at 2.67 to 2.96 Å. One H lies between the sites, with 1 O at 0.99 Å. One H lies between the sites, with 1 O at 0.99 Å. A 4-fold site of O is empty, 1.14 Å from the O, 2.45 Å from the H and 2.45 Å from the H. The empty site of O is of kind 2 of 2, which has 4 La at 2.37 to 2.45 Å in the perfect crystal.", "largest_force_eV_per_Å": 0.03, "triplet_above_the_closed_shell_at_this_structure_and_k_point_eV": 4.32, "nearest_and_most_shifted_atoms": {"columns": "atom, x, y and z (Å from the defect's middle), Bader charge (e), and initial-state shift (eV; La 3d and O 1s) from its own site in the perfect crystal, or for one of the defect's own atoms from its reference", "rows": ["O1 0.238 0.137 -0.065 -1.39 +0.72", "H2 -1.032 1.000 0.631 +0.61 –", "H3 0.351 -1.397 0.619 +0.60 –", "O4 -1.751 1.517 1.073 -1.42 +1.67", "O5 0.439 -2.270 1.079 -1.41 +1.67", "La6 -1.785 -1.029 -0.607 +2.04 +0.18", "La7 0.541 2.617 -0.484 +2.08 +0.43", "La8 2.545 -0.836 -0.479 +2.08 +0.42", "La9 0.506 0.269 2.599 +2.08 +0.23", "La10 0.423 0.242 -3.856 +2.08 +0.22", "O11 0.477 2.365 -2.839 -1.37 +0.34", "O12 2.286 -0.769 -2.833 -1.37 +0.34", "O13 -1.487 -0.861 -2.940 -1.37 +0.37", "O14 2.628 1.510 1.004 -1.42 +0.16", "O15 -1.496 -0.864 3.110 -1.37 +0.27", "O16 2.380 -3.100 -1.161 -1.36 +0.22", "O17 -1.530 -3.215 -1.219 -1.36 +0.34"]}, "primitive_cell_Å": ["3.9352 0.0000 0.0000", "-1.9676 3.4080 0.0000", "0.0000 0.0000 6.1270"], "supercell_matrix": [[2, 4, 0], [2, -2, 0], [-1, -2, -2]], "nearest_image_Å": 13.6}, "run_times": ["r²SCAN relaxation in VASP, with core levels and a triplet's single point (122 atoms): 1,801 s on 16 vCPUs (AMD EPYC).", "r²SCAN relaxation of the perfect cell in VASP, with core levels (120 atoms): 1,021 s on 16 vCPUs (AMD EPYC).", "r²SCAN single point in VASP, and its Bader charges in critic2, 2 runs (120 to 122 atoms): 481 to 2,148 s each on 16 vCPUs (AMD EPYC).", "r²SCAN single points without a core hole and with each, in VASP, from a semilocal warm-up, 2 runs (120 to 122 atoms): 2,306 to 3,186 s each on 16 vCPUs (AMD EPYC).", "HSE06 single point without a core hole, in VASP, from a semilocal warm-up, 2 runs (120 to 122 atoms): 1,659 to 1,818 s each on 16 vCPUs (AMD EPYC, Intel Xeon).", "HSE06 single point with a core hole, in VASP, from a semilocal warm-up, 3 runs (120 to 122 atoms): 1,027 to 2,516 s each on 16 vCPUs (AMD EPYC, Intel Xeon).", "PBEsol single points without a core hole and with each, in VASP, from a semilocal warm-up, 2 runs (120 to 122 atoms): 439 to 1,007 s each on 16 vCPUs (AMD EPYC).", "PBEsol single point without a core hole, in VASP, from a semilocal warm-up (120 atoms): 292 s on 16 vCPUs (AMD EPYC)."]}